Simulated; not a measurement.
{"title": "A matched pair for the selective deposition of HfO₂: HfCp₂Cl₂, with aniline as the inhibitor, on Cu(111) and on SiO₂", "precursor": "HfCp₂Cl₂ [dichlorobis(cyclopentadienyl)hafnium]", "inhibitor": "aniline", "co-reactant": "H₂O [water]", "series": ["Selective deposition: each precursor, after aniline, on two surfaces. The first is bare Cu(111), and the second is amorphous SiO₂ with 4.1 OH per nm²", "Selective deposition: HfCp₂Cl₂ [dichlorobis(cyclopentadienyl)hafnium], after each inhibitor, on two surfaces. The first is bare Cu(111), and the second is amorphous SiO₂ with 4.1 OH per nm²"], "method": "Plane-wave PAW DFT, on periodic slabs. Learned potentials quenched any glass and proposed the poses and paths, and r²SCAN+rVV10 refined the lowest, so it gives the structures, bond lengths and charges. The other functionals' energies are single points on those structures, with hybrids only where the slab has a gap. A lower pose or path may exist, and only a few sorts of first reaction were searched. On a layer those were up to three sorts at what is left of the surface, and one attack on the inhibitor.", "known_errors": "Such calculations failed our test of whether they predict a measured selectivity. A kinetic rule, which we fixed beforehand, turned their energies into a call of growth on one surface, on the other, or with no selectivity. It was right for 22 of 50 published cases (44%), where always saying “no selectivity” is right for 25. Of the 25 selective cases it got 6 and had 3 backwards, and it called 9 of the other 25 selective. Where all the functionals agreed it was right for 19 of 38. On 24 further cases it got 11, as does that same guess. This tests the slabs, the energies and that rule together, and says nothing of any one energy's accuracy. The simpler comparisons of rates that are given here weren't tested themselves, and neither they nor the methods' agreement should be read as a forecast of whether or where a film grows. Each surface is one small, ideal patch, which is taken to stay as it is. A rate is that of the most reactive site that was found, however scarce, so a face with few such sites can seem as reactive as one with many. Steps, grain boundaries, dirt, later reactions, the precursor's decomposition in the gas and the growth of nuclei are left out, so a ratio of first steps' rates isn't a film's selectivity. This method's transition states missed our check against measurements: r²SCAN+rVV10 put 18 of 19, mostly of small molecules on silicon and metals, lower against the gas than experiments do, and was off by 0.38 eV on average (76% of their mean size, or 3.7 decades in a rate at 250 °C), and rev-vdW-DF2 by 0.30 eV (59%). A second check judged r²SCAN+rVV10's mean errors by pass marks that we fixed beforehand. Its measurements are mostly of small molecules, and its desorptions mostly of weakly bound ones, near 200 K. The 55 free-energy barriers to desorption from metals were 22% off, mostly too high, which passes, but is no better than guessing one value for all (rev-vdW-DF2 was 30% off, mostly too low, and misses). Without Au and Ag r²SCAN+rVV10's error is 32%, which would miss. The 31 on bare oxides and graphite were 18% off, which passes (rev-vdW-DF2 was 29% off, and misses). The 20 prefactors of desorption were 1.5 decades off, mostly too high, which only just passes, but is no better than guessing one value for all. The 16 free-energy barriers to a first reaction on metals were 26% off, mostly too low, which misses (rev-vdW-DF2 was 26% off, mostly too low, and misses). The 14 free-energy barriers to a layer's decomposition on metals were 51% off, mostly too high, which misses, and is no better than guessing one value for all (rev-vdW-DF2 was 50% off, and misses). The worst was four times too high, in a perfect layer that left its fragments no free site, and 3 more layers gave no value. The 10 chances that a precursor reacts at a collision were 4.2 decades off, too high in 8, which misses, and is no better than guessing one value for all (rev-vdW-DF2 was 4.0 decades off, too high in 8, and misses). About half of those references are our estimates from the dose that saturates a face, whereas the calculation is for its best site. The 12 chances that H₂ or CH₄ reacts at a collision with a metal were 1.6 decades off, too high in 12, which passes (rev-vdW-DF2 was 1.0 decades off, too high in 10, and passes). The 43 full layers' densities were 27% off, which misses. On metals the outcome was right for 42 of 43 molecules that react on heating, and 18 of 27 that leave whole, which misses. Another 5 of its slowest cases hadn't ended. No rate was checked for a precursor of Mo, Ru or Hf, on a native oxide, or for any precursor on a layer. The SiO₂ slab isn't in its lowest form. The values here count from the slab as it was prepared, unless they say otherwise.", "definitions": "Energies are electronic ones, in eV, with no zero-point term. A binding energy, a top and a reaction energy count from the surface and the molecule apart, and are negative where they lie lower. A reaction's top is its highest saddle, or what stands in for one, and its products may lie higher still. Its barrier is that top above the whole molecule's bound state, as it's given. No barrier was searched between that state and the gas or a path's start, so the desorption barrier is taken as the binding's size. A reaction's values are those of the site where its path was followed, and its product may lie lower at another. A table of the fastest reaction's rates takes each method's own fastest at each temperature. But on a layer each reaction's way in from the gas was followed too, and gives the top where it's the harder step. A layer's loss counts from the intact layer, with any co-reactant apart. It's that of one of the better-held molecules, so a weaker one may go sooner, and the last ones later. A method that has no value for it is given r²SCAN+rVV10's in the fates. Those and the uptakes are a freshly dosed layer's, before any co-reactant. A star marks what is bound to the surface, and ·H a molecule or ligand that has taken up a hydrogen.", "rates": {"about": "Rates are by transition-state theory, from each named method's energies on r²SCAN+rVV10's structures, with a value for each temperature. The spread is the range of the methods' logarithms. rev-vdW-DF2 and optB88-vdW are close kin, so their agreement shows little. Gases are ideal, with their translation, rigid rotation, symmetry number and spin. Calculated vibrations are r²SCAN+rVV10's harmonic ones, of the whole molecule and of the surface's light atoms that it engages. A small imaginary one counts as real, and any under 50 cm⁻¹ is raised to that. Estimated vibrations come from a rule of ours, which turns a gas's rigid motions into soft vibrations and is fitted to calculated ones, so their prefactors are only typical ones. On 919 calculated states, most of them outside that fit, it misses the free energy's thermal part by 12% on average (about 13-fold in a rate at 280 °C), and by far more with bulky ligands, so it's shifted to match a like calculated state where there is one. For a bulky precursor that is bonded or reacting on an insulator's layer, that shift instead comes from fits of ours to how tightly its structure is held, made on about 4,000 calculated states. With each face left out in turn, they miss those states' thermal part by 5% on average (about threefold in a rate at 250 °C). They're less sure in the most crowded states, and at a top that is no saddle. On a conductor's layer the same fits are used, and are less sure, since they were made on insulators. They're corrected there by half of their mean miss on the clean face, for that precursor or else for others. Every site is taken to cover 0.2 nm², to match the calculated one, to ignore its neighbours and to trap each molecule that strikes it while it's empty. Desorption follows from that by detailed balance. “At once” marks a constant over kT/h, about 10¹³ s⁻¹, where this theory fails and no spread is given. A reaction's rate is how fast an unreacted site is converted for good, if that were its only reaction. A product can fall back until its by-product leaves, or until a further step uses it up, which is assumed to take a second. Only the time that a site spends unreacted is counted, so a rate can exceed that step's. A layer's group that leaves as a molecule counts as lost only once it's in the gas. An H atom that splits off an arriving molecule on a metal is assumed not to return. The rate includes the wait for a molecule, so it can't exceed the collisions, and methods that all reach that limit may still differ on the barrier. Tunnelling, other conformers and a weakly bound molecule's free gliding are left out, so the spread isn't the whole error. These are single steps on an ideal face, and not rates of growth.", "celsius": [150, 250, 350], "pressures_Pa": {"precursor": 10, "inhibitor": 100, "co-reactant": 100}}, "surfaces": {"Cu(111)": {"is": "bare Cu(111)", "work_function_eV": {"r²SCAN+rVV10": 4.93}}, "SiO₂": {"is": "amorphous SiO₂ with 4.1 OH per nm²", "note": "This is one patch of 1.5 nm² of one glass, whose sites differ from each other and from other patches'. It has strained small rings, and hollows about 5 Å deep.", "its_form_here": "These are the values of another form of the surface, 0.02 eV below the prepared one in r²SCAN+rVV10, to which it relaxed once a molecule was taken off.", "slab's_band_edges_from_the_vacuum_eV": {"r²SCAN+rVV10": {"highest_filled": -7.93, "lowest_empty": -1.73}, "HSE06-D3(BJ)": {"highest_filled": -8.87, "lowest_empty": -1.55}}}}, "precursor_on_the_clean_surfaces": {"Cu(111)": {"cell": "0.88 nm², 64 atoms before the gas, 4×4 k-points and 510 eV", "whole_molecule": {"held_by": "1 bond between its Cl and the face's Cu", "shortest_distances_Å": {"its Cl to the face's Cu": 2.51}, "bader_charge_of_the_bound_molecule_e": -0.02, "binding_energy_eV": {"r²SCAN+rVV10": -1.0, "rev-vdW-DF2": -0.75, "optB88-vdW": -0.94, "spread": "0.25 eV (25%)"}, "vibrations": "calculated", "desorption": {"log10_prefactor_per_second_at_250_C": 17.2, "log10_rate_constant_per_second": {"r²SCAN+rVV10": [6.4, 8.5, 9.9], "rev-vdW-DF2": [9.3, 10.9, 11.9], "optB88-vdW": [7.2, 9.1, 10.4], "spread": [2.9, 2.4, 2.0]}}}, "fastest_reaction_by_r²SCAN+rVV10_at_250_C": {"equation": "HfCp₂Cl₂ → C₁₀H₉Cl₂Hf* + H*, by C–H scission", "doubts": ["Some of these results are doubtful; see the notes after them."], "sort": "scission of one of its C–H bonds", "lengths_at_its_top_Å": {"C–H, parting": 1.64}, "bader_charge_of_the_gas's_atoms_at_its_end_e": -0.86, "barrier_eV": {"r²SCAN+rVV10": 1.09, "rev-vdW-DF2": 1.4, "optB88-vdW": 1.6, "spread": "0.51 eV (47%)"}, "top_eV": {"r²SCAN+rVV10": 0.1, "rev-vdW-DF2": 0.65, "optB88-vdW": 0.67, "spread": "0.57 eV (570%)"}, "reaction_energy_eV": {"r²SCAN+rVV10": -0.9, "rev-vdW-DF2": -0.19, "optB88-vdW": -0.17, "spread": "0.73 eV (81%)"}, "vibrations": "calculated", "log10_prefactor_per_second_at_250_C": 12.1, "notes_on_the_results": {"doubts": ["By r²SCAN+rVV10 at 250 °C its H could return within a second, so its rate holds only if that H is carried off."]}}, "log10_rate_of_the_fastest_reaction_per_site_per_second": {"r²SCAN+rVV10": [1.0, -1.3, -1.3], "rev-vdW-DF2": [-6.1, -6.7, -5.8], "optB88-vdW": [-5.1, -6.6, -5.9], "spread": [7.1, 5.4, 4.6]}, "other_reactions": [{"equation": "HfCp₂Cl₂ → Hf(C₅H₅)₂Cl* + Cl*", "r²SCAN+rVV10": {"reaction_energy_eV": -0.88}, "notes_on_the_results": {"doubts": ["At 250 °C its product mostly falls back."]}}, {"equation": "HfCp₂Cl₂ → Hf(C₅H₅)Cl₂* + C₅H₅*", "doubts": ["Some of these results are doubtful; see the notes after them."], "r²SCAN+rVV10": {"top_eV": -0.19, "reaction_energy_eV": -1.23}, "notes_on_the_results": {"doubts": ["At 250 °C its product mostly falls back.", "A stretch of its way has no located saddle, and a higher one may lie there.", "One of its bonds parts where no saddle was located, so its saddle is that of another stage.", "On its path the molecule comes near its periodic image, so the values include that contact."]}}]}, "SiO₂": {"cell": "1.45 nm², 101 atoms before the gas, 1×1 k-points and 540 eV", "whole_molecule": {"held_by": "1 hydrogen bond between its Cl and the face's H", "shortest_distances_Å": {"its Cl to the face's H": 2.09}, "bader_charge_of_the_bound_molecule_e": 0.07, "binding_energy_eV": {"r²SCAN+rVV10": -1.31, "rev-vdW-DF2": -1.22, "optB88-vdW": -1.56, "HSE06-D3(BJ)": -1.51, "ωB97M-V": -1.39, "spread": "0.34 eV (26%)"}, "vibrations": "calculated", "desorption": {"log10_prefactor_per_second_at_250_C": 18.4, "log10_rate_constant_per_second": {"r²SCAN+rVV10": [4.0, 6.7, 8.6], "rev-vdW-DF2": [5.1, 7.6, 9.3], "optB88-vdW": [1.0, 4.3, 6.6], "HSE06-D3(BJ)": [1.6, 4.8, 7.0], "ωB97M-V": [3.0, 6.0, 7.9], "spread": [4.1, 3.3, 2.7]}}}, "fastest_reaction_by_r²SCAN+rVV10_at_250_C": {"equation": "O–H* + HfCp₂Cl₂ → O–Hf(C₅H₅)₂Cl* + HCl", "sort": "exchange of its Cl with the face's O–H", "lengths_at_its_top_Å": {"O–H, parting": 1.08, "H–Cl, forming": 1.72, "Hf–O, forming": 2.19}, "barrier_eV": {"r²SCAN+rVV10": 0.87, "rev-vdW-DF2": 0.93, "optB88-vdW": 1.03, "HSE06-D3(BJ)": 1.04, "ωB97M-V": 0.96, "spread": "0.17 eV (20%)"}, "top_eV": {"r²SCAN+rVV10": -0.45, "rev-vdW-DF2": -0.29, "optB88-vdW": -0.53, "HSE06-D3(BJ)": -0.47, "ωB97M-V": -0.43, "spread": "0.24 eV (53%)"}, "reaction_energy_with_the_by_product_in_the_gas_eV": {"r²SCAN+rVV10": -0.23, "rev-vdW-DF2": -0.16, "optB88-vdW": -0.34, "HSE06-D3(BJ)": -0.26, "ωB97M-V": -0.26, "spread": "0.18 eV (78%)"}, "desorption_barrier_of_the_by_product_eV": {"r²SCAN+rVV10": 0.3, "rev-vdW-DF2": 0.26, "optB88-vdW": 0.33, "HSE06-D3(BJ)": 0.27, "ωB97M-V": 0.26, "spread": "0.07 eV (23%)"}, "vibrations": "calculated", "log10_prefactor_per_second_at_250_C": 11.3, "notes_on_the_results": {"doubts": ["A path with a saddle 0.41 eV lower was passed over, for its poorer product or its other stages."]}}, "log10_rate_of_the_fastest_reaction_per_site_per_second": {"r²SCAN+rVV10": [1.7, 1.1, 0.4], "rev-vdW-DF2": [0.2, -0.4, -0.9], "optB88-vdW": [0.0, 1.7, 1.1], "HSE06-D3(BJ)": [-0.2, 1.2, 0.5], "ωB97M-V": [0.8, 0.9, 0.3], "spread": [1.9, 2.1, 2.0]}, "other_reactions": [{"equation": "O–H* + HfCp₂Cl₂ → O–Hf(C₅H₅)Cl₂* + CpH", "r²SCAN+rVV10": {"reaction_energy_with_the_by_product_in_the_gas_eV": -0.76}, "notes_on_the_results": {"doubts": ["A neighbouring proton served, and at the path's end its group hasn't got the reacting group's own in return."]}}]}}, "inhibitor_on_the_clean_surfaces": {"Cu(111)": {"cell": "0.88 nm², 64 atoms before the gas, 4×4 k-points and 510 eV", "whole_molecule": {"held_by": "1 bond between its N and the face's Cu", "shortest_distances_Å": {"its N to the face's Cu": 2.21}, "bader_charge_of_the_bound_molecule_e": 0.06, "binding_energy_eV": {"r²SCAN+rVV10": -1.18, "rev-vdW-DF2": -0.86, "optB88-vdW": -0.96, "spread": "0.32 eV (27%)"}, "vibrations": "calculated", "desorption": {"log10_prefactor_per_second_at_250_C": 17.2, "log10_rate_constant_per_second": {"r²SCAN+rVV10": [4.3, 6.8, 8.4], "rev-vdW-DF2": [8.1, 9.8, 11.0], "optB88-vdW": [6.9, 8.9, 10.2], "spread": [3.8, 3.0, 2.6]}}}, "fastest_reaction_by_r²SCAN+rVV10_at_250_C": {"equation": "aniline → NHPh* + H*, by N–H scission", "doubts": ["Some of these results are doubtful; see the notes after them."], "sort": "scission of its N–H bond", "lengths_at_its_top_Å": {"N–H, parting": 1.62}, "bader_charge_of_the_gas's_atoms_at_its_end_e": -0.78, "barrier_eV": {"r²SCAN+rVV10": 1.25, "rev-vdW-DF2": 1.4, "optB88-vdW": 1.56, "spread": "0.31 eV (25%)"}, "reaction_energy_eV": {"r²SCAN+rVV10": -0.78, "rev-vdW-DF2": -0.26, "optB88-vdW": -0.29, "spread": "0.52 eV (67%)"}, "vibrations": "calculated", "log10_prefactor_per_second_at_250_C": 12.5, "notes_on_the_results": {"doubts": ["By r²SCAN+rVV10 at 250 °C its H could return within a second, so its rate holds only if that H is carried off.", "Its reaction energy is that of a lower form of the product, to which no way was calculated."]}}, "log10_rate_of_the_fastest_reaction_per_site_per_second": {"r²SCAN+rVV10": [0.6, 1.4, 1.3], "rev-vdW-DF2": [-3.9, -3.1, -2.5], "optB88-vdW": [-4.7, -3.7, -3.0], "spread": [5.3, 5.1, 4.3]}, "other_reactions": [{"equation": "aniline → C₆H₆N* + H*, by C–H scission", "r²SCAN+rVV10": {"reaction_energy_eV": -0.48}}]}, "SiO₂": {"cell": "1.45 nm², 101 atoms before the gas, 1×1 k-points and 540 eV", "whole_molecule": {"held_by": "1 hydrogen bond between its N and the face's H", "shortest_distances_Å": {"its N to the face's H": 1.73}, "bader_charge_of_the_bound_molecule_e": 0.11, "binding_energy_eV": {"r²SCAN+rVV10": -1.13, "rev-vdW-DF2": -1.03, "optB88-vdW": -1.3, "HSE06-D3(BJ)": -1.16, "ωB97M-V": -1.17, "spread": "0.27 eV (24%)"}, "vibrations": "calculated", "desorption": {"log10_prefactor_per_second_at_250_C": 17.4, "log10_rate_constant_per_second": {"r²SCAN+rVV10": [5.1, 7.5, 9.0], "rev-vdW-DF2": [6.3, 8.5, 9.9], "optB88-vdW": [3.1, 5.8, 7.7], "HSE06-D3(BJ)": [4.7, 7.2, 8.8], "ωB97M-V": [4.7, 7.1, 8.7], "spread": [3.2, 2.7, 2.2]}}}, "fastest_reaction_by_r²SCAN+rVV10_at_250_C": {"equation": "OH* + aniline → NHPh* + H₂O", "doubts": ["Some of these results are doubtful; see the notes after them."], "sort": "condensation of its N–H with the face's O–H group", "lengths_at_its_top_Å": {"N–H, parting": 1.34, "O–H, parting": 1.34, "Si–N, forming": 1.85, "H–O, forming": 1.18}, "barrier_eV": {"r²SCAN+rVV10": 1.66, "rev-vdW-DF2": 1.54, "optB88-vdW": 1.68, "HSE06-D3(BJ)": 1.67, "ωB97M-V": 1.8, "spread": "0.26 eV (16%)"}, "desorption_barrier_of_the_by_product_eV": {"r²SCAN+rVV10": 0.5, "rev-vdW-DF2": 0.38, "optB88-vdW": 0.46, "HSE06-D3(BJ)": 0.39, "ωB97M-V": 0.47, "spread": "0.12 eV (24%)"}, "vibrations": "calculated", "log10_prefactor_per_second_at_250_C": 11.8, "notes_on_the_results": {"doubts": ["An approximate top stands in for its transition state, so its rate is rough.", "Its top is a saddle that a separate search of ours found, and wasn't converged again here."]}}, "log10_rate_of_the_fastest_reaction_per_site_per_second": {"r²SCAN+rVV10": [-6.4, -4.9, -4.1], "rev-vdW-DF2": [-5.8, -4.7, -4.0], "optB88-vdW": [-6.5, -3.6, -3.0], "HSE06-D3(BJ)": [-6.5, -4.7, -4.0], "ωB97M-V": [-8.1, -5.9, -5.0], "spread": [2.3, 2.3, 2.0]}, "other_reactions": [{"equation": "aniline → NHPh* + H*, by N–H scission, opening one of the face's Si–O bonds", "r²SCAN+rVV10": {"reaction_energy_eV": -0.46}, "notes_on_the_results": {"doubts": ["At 250 °C its product mostly falls back."]}}]}}, "inhibitor_layers": {"Cu(111)": {"form": "a layer of C₆H₆N from aniline, held by N–Cu bonds (aniline → C₆H₆N* + ½ H₂)", "height_Å": 6.4, "bonds_to_the_face": {"N–Cu": {"for_each_molecule": 2.0, "mean_Å": 2.04}}, "share_of_the_face_hidden_from_above": 1.0, "widest_opening_from_above_Å": 0.1, "widest_opening_with_one_missing_Å": 1.8, "energy_of_adding_the_first_eV": {"r²SCAN+rVV10": -0.46, "rev-vdW-DF2": -0.1, "optB88-vdW": -0.18, "spread": "0.36 eV (78%)"}, "loss_by_H₂O": {"equation": "C₆H₆N* + H₂O → aniline + OH*", "doubts": ["Some of these results are doubtful; see the notes after them."], "top_eV": {"r²SCAN+rVV10": 0.11, "rev-vdW-DF2": 0.24, "optB88-vdW": 0.2, "spread": "0.13 eV (118%)"}, "reaction_energy_with_the_by_product_in_the_gas_eV": {"r²SCAN+rVV10": 0.24, "rev-vdW-DF2": 0.18, "optB88-vdW": 0.34, "spread": "0.16 eV (67%)"}, "the_same_with_the_product_settled_to_a_lower_form_which_the_rates_do_not_use_eV": {"r²SCAN+rVV10": 0.1, "rev-vdW-DF2": 0.03, "optB88-vdW": 0.17, "spread": "0.14 eV (140%)"}, "vibrations": "calculated", "log10_rate_per_molecule_per_second": {"r²SCAN+rVV10": [0.7, 0.9, 1.0], "rev-vdW-DF2": [-0.9, -0.4, 0.0], "optB88-vdW": [-0.5, 0.0, 0.3], "spread": [1.6, 1.3, 1.0]}, "notes_on_the_results": {"doubts": ["The layer is crowded, in that its weakest molecule gains 0.6 eV less than a lone one in r²SCAN+rVV10. Any one molecule's loss can relieve that, so a fast loss may only thin the layer."]}}, "notes_on_the_results": {"doubts": ["At 200 °C, with the inhibitor at 100 Pa and what it gives off at 0.1 Pa, this layer's free energy is about 1.2 eV a cell above that of the clean face, by r²SCAN+rVV10 and a lone molecule's thermal terms. So it would fill only with more of the inhibitor, or less of that gas."]}}, "SiO₂": {"form": "a layer of C₆H₆N from aniline, held by N–Si bonds, in place of some of the face's OH (aniline + OH* → C₆H₆N* + H₂O)", "molecules_in_the_cell": 5, "molecules_per_nm2": 3.4, "height_Å": 3.9, "bonds_to_the_face": {"N–Si": {"mean_Å": 1.7}}, "hydrogen_bonds": {"the face's O–H to its N": {"for_each_molecule": 0.2, "mean_Å": 1.78}, "its N–H to the face's O": {"for_each_molecule": 0.2, "mean_Å": 2.17}}, "share_of_the_face_hidden_from_above": 0.81, "widest_opening_from_above_Å": 3.2, "widest_opening_with_one_missing_Å": 4.3, "energy_of_adding_the_first_eV": {"r²SCAN+rVV10": 0.11, "rev-vdW-DF2": 0.12, "optB88-vdW": -0.07, "HSE06-D3(BJ)": -0.05, "ωB97M-V": 0.0, "spread": "0.19 eV (173%)"}, "notes_on_the_results": {"doubts": ["By r²SCAN+rVV10 this form wouldn't be taken up in 100 s at 100 Pa and then stay for a second, between 100 and 300 °C, so the layer may not form.", "At 200 °C, with the inhibitor at 100 Pa and what it gives off at 0.1 Pa, this layer's free energy is about 0.4 eV a cell above that of a layer of 1 molecule, by r²SCAN+rVV10 and a lone molecule's thermal terms. So it would fill only with more of the inhibitor, or less of that gas."]}}}, "precursor_on_a_full_layer": {"Cu(111)": {"note": "These take the layer as given, though r²SCAN+rVV10 doesn't show it to stay at 350 °C.", "cell": "1.48 nm², with 212 atoms in the slab and its layer, 2×2 k-points and a cutoff of 510 eV", "not_searched": ["The clean face's reaction HfCp₂Cl₂ → C₁₀H₉Cl₂Hf* + H*, by C–H scission wasn't searched here.", "The products of scission of its Hf–Cl bond didn't keep their bonds as DFT relaxed them.", "The products of scission of its Hf–C₅H₅ bond didn't keep their bonds as DFT relaxed them."], "whole_molecule": {"held_by": "no bond or hydrogen bond, going by distances", "shortest_distances_Å": {"its Cl to an inhibitor's H": 2.9}, "height_of_its_Hf_above_the_undisturbed_layer's_highest_heavy_atom_Å": 4.2, "bader_charge_of_the_bound_molecule_e": 0.0, "binding_energy_eV": {"r²SCAN+rVV10": -0.47, "rev-vdW-DF2": -0.42, "optB88-vdW": -0.61, "spread": "0.19 eV (40%)"}, "vibrations": "estimated", "desorption": {"log10_rate_constant_per_second": {"r²SCAN+rVV10": ["at once", "at once", "at once"], "rev-vdW-DF2": ["at once", "at once", "at once"], "optB88-vdW": [11.7, 12.8, "at once"]}}}, "fastest_reaction_by_r²SCAN+rVV10_at_250_C": {"equation": "[C₆H₆N]* + HfCp₂Cl₂ → Cl* + [C₆H₆N]Hf(C₅H₅)₂Cl, where the inhibitor's group is in square brackets", "doubts": ["Its way in between the inhibitors wasn't followed all the way from the gas, and may have a higher point.", "Some of these results are doubtful; see the notes after them."], "sort": "an attack at the N that anchors the inhibitor, with a ligand going to the face's Cu", "lengths_at_its_top_Å": {"Hf–Cl, parting": 2.53, "Hf–N, forming": 3.04}, "vibrations": "estimated", "log10_prefactor_per_second_at_250_C": 11.9, "notes_on_the_results": {"doubts": ["Its saddle wasn't followed down to the reactants and the products.", "The surface without what leaves was built afresh from the undisturbed layer, which gave a lower form than the search's own. No path to that form was searched.", "The search drew one of the face's own Cu atoms 6.5 Å up, and the energies include that. No barrier to that was calculated.", "The search drew one of the face's own Cu atoms 8.3 Å up in the products, and the energies include that. No barrier to that was calculated."]}}, "log10_rate_of_the_fastest_reaction_per_site_per_second": {"r²SCAN+rVV10": [-24.6, -20.3, -17.3], "rev-vdW-DF2": [-18.8, -15.6, -13.4], "optB88-vdW": [-14.9, -12.5, -10.8], "spread": [9.7, 7.8, 6.5]}}, "SiO₂": "It wasn't calculated, since this layer isn't shown to stay at any of these temperatures, by any of the methods."}, "precursor_on_a_layer_with_one_molecule_missing": {"Cu(111)": {"note": "These take the layer as given, though r²SCAN+rVV10 doesn't show it to stay at 350 °C.", "cell": "1.48 nm², with 199 atoms in the slab and its layer, 2×2 k-points and a cutoff of 510 eV", "not_searched": ["The clean face's reaction HfCp₂Cl₂ → C₁₀H₉Cl₂Hf* + H*, by C–H scission wasn't searched here.", "The products of scission of its Hf–C₅H₅ bond didn't keep their bonds as DFT relaxed them."], "whole_molecule": {"held_by": "no bond or hydrogen bond, going by distances", "shortest_distances_Å": {"its Hf to an inhibitor's H": 3.28}, "height_of_its_Hf_above_the_undisturbed_layer's_highest_heavy_atom_Å": 3.6, "bader_charge_of_the_bound_molecule_e": 0.0, "binding_energy_eV": {"r²SCAN+rVV10": -0.65, "rev-vdW-DF2": -0.59, "optB88-vdW": -0.83, "spread": "0.24 eV (37%)"}, "vibrations": "estimated", "desorption": {"log10_prefactor_per_second_at_250_C": 17.6, "log10_rate_constant_per_second": {"r²SCAN+rVV10": [11.2, 12.4, "at once"], "rev-vdW-DF2": [11.9, 13.0, "at once"], "optB88-vdW": [9.0, 10.7, 11.8], "spread": [2.9, 2.3, null]}}}, "fastest_reaction_by_r²SCAN+rVV10_at_250_C": {"equation": "[C₆H₆N]* + HfCp₂Cl₂ → Cl* + [C₆H₆N]Hf(C₅H₅)₂Cl, where the inhibitor's group is in square brackets", "doubts": ["Some of these results are doubtful; see the notes after them."], "sort": "an attack at the N that anchors the inhibitor, with a ligand going to the face's Cu", "lengths_at_its_top_Å": {"Hf–Cl, parting": 3.34, "Hf–N, forming": 2.24}, "vibrations": "estimated", "log10_prefactor_per_second_at_250_C": 11.9, "notes_on_the_results": {"doubts": ["Its saddle wasn't followed down to the reactants and the products.", "Its product is a lower form that another search met, perhaps at another place, and no path to that form was searched.", "The search drew one of the face's own Cu atoms 5.7 Å up, and the energies include that. No barrier to that was calculated.", "The search drew one of the face's own Cu atoms 5.6 Å up in the products, and the energies include that. No barrier to that was calculated."]}}, "log10_rate_of_the_fastest_reaction_per_site_per_second": {"r²SCAN+rVV10": [-23.2, -19.1, -16.3], "rev-vdW-DF2": [-21.8, -18.0, -15.4], "optB88-vdW": [-19.0, -15.8, -13.5], "spread": [4.2, 3.3, 2.8]}}, "SiO₂": "It wasn't calculated, since this layer isn't shown to stay at any of these temperatures, by any of the methods."}, "comparison": {"about": "These are calculated steps on ideal slabs, and no forecast of whether or where a film grows, even where the methods agree. A rule that we built on such steps called 22 of 50 published cases of selective deposition rightly (44%), where always saying “no selectivity” gets 25. What follows comes from the same states as the rates above. The precursor's uptake is how often an empty site gains it for at least a second. Where the bound molecule stays that long, every collision is assumed to count, less any that a calculated saddle before that state turns back. Otherwise it's the collisions times the chance of its likeliest reaction that leaves its central atom there. It has a range where a product can fall back or carry that atom off, or where the whole molecule, if it ignored its neighbours, would fill most sites but leaves within a second, as the further step that uses that state up takes a second or no time. Where r²SCAN+rVV10 has a by-product leave within that second, its calculated exit is the further step, and gives no range. By our own criterion the inhibitor stays where a lone molecule takes the layer's form within 100 s at 100 Pa, and then can't return to the gas within a second. A form that loses an H to a metal, or an acidic one to a bare metallic nitride's N or a metal's adsorbed O (whose hop to the metal is assumed), stays instead unless it's over 0.2 eV uphill in free energy, with that H adsorbed or gone as H₂ at 0.1 Pa, and always where we lack the H's energy. The layer is then taken to be complete, unless heat removes one of its molecules, or takes one over the top of a scission on a metal (other than a β hydrogen's), within a second, which may only thin it, and the precursor then has no rate. Nor has it where a form that wouldn't last crosses such a top, or loses one of two fragments other than H, sooner than it returns to the gas. Otherwise, where no form stays the surface is taken to be clean, though a few molecules may still break there, and where only another form does, whose layer wasn't calculated, the precursor has no rate. A layer is full by our own cut-off on what a further molecule gains, and a missing molecule's site is as it was before the inhibitor came. Further bonds, cross-links and reactions of a molecule's leftover ligands are left out, and only a few sorts of loss were searched. A form that has given off a by-product is assumed not to return, though on a hydroxylated oxide it might, by taking a neighbouring OH's proton.", "the_inhibitor's_fate": {"Cu(111)": {"note": "These leave out its decomposition, which has no calculated rate.", "r²SCAN+rVV10": ["stays but may not fill its layer", "stays only if its by-product can't return", "doesn't stay"], "rev-vdW-DF2": ["doesn't stay", "doesn't stay", "doesn't stay"], "optB88-vdW": ["doesn't stay", "doesn't stay", "doesn't stay"]}, "SiO₂": {"r²SCAN+rVV10": ["reacts too slowly to stay", "reacts too slowly to stay", "reacts too slowly to stay"], "rev-vdW-DF2": ["reacts too slowly to stay", "reacts too slowly to stay", "reacts too slowly to stay"], "optB88-vdW": ["reacts too slowly to stay", "reacts too slowly to stay", "reacts too slowly to stay"], "HSE06-D3(BJ)": ["reacts too slowly to stay", "reacts too slowly to stay", "reacts too slowly to stay"], "ωB97M-V": ["reacts too slowly to stay", "reacts too slowly to stay", "reacts too slowly to stay"]}}, "log10_of_the_precursor's_uptake_on_Cu(111)_over_that_on_SiO₂": {"without the inhibitor": {"r²SCAN+rVV10": ["-3.1 to 2.0", "-2.4 to 3.0", "-1.7 to 3.4"], "rev-vdW-DF2": ["-6.3 to 0.6", "-6.2 to 0.8", "-4.9 to 1.0"], "optB88-vdW": ["-9.2 to -0.9", "-8.5 to -0.4", "-7.0 to 0.0"], "spread": [6.1, 6.1, 5.3]}}, "at_250_C": {"the inhibitor": "By r²SCAN+rVV10, on Cu(111) the inhibitor stays only if its by-product can't return, and on SiO₂ it reacts too slowly to stay. On Cu(111) the layer's form lasts only if the H that it loses is carried off. On Cu(111) H₂O removes a better-held molecule of the layer in about 10^-1 s (C₆H₆N* + H₂O → aniline + OH*, +0.2 eV), which may only thin it, as it's crowded. What that leaves can differ from the calculated gap. On Cu(111) the full layer's free energy is about 1.7 eV a cell above that of the clean face, with its by-product at 0.1 Pa, so it may not fill. On Cu(111) no rate is given for the layer's loss by heat. On SiO₂ the inhibitor would react in about 10^4.9 s, so a longer dose or a slightly lower barrier would leave some of it. On SiO₂ the inhibitor's own barrier is rough, as its top is no saddle. By rev-vdW-DF2 and optB88-vdW, on Cu(111) it doesn't stay.", "without the inhibitor": "By r²SCAN+rVV10, on Cu(111) the precursor is taken up by reacting (HfCp₂Cl₂ → C₁₀H₉Cl₂Hf* + H*, by C–H scission), at about 10^-1 s⁻¹, or at about 10^4 s⁻¹ if the product of another path (HfCp₂Cl₂ → Hf(C₅H₅)₂Cl* + Cl*), which can fall back, is used up at once. On Cu(111) that holds only if the H that it loses doesn't return, which is unlikely unless it reacts further, as the step is uphill in free energy even with that H gone as H₂. On SiO₂ the precursor is taken up by reacting (O–H* + HfCp₂Cl₂ → O–Hf(C₅H₅)₂Cl* + HCl), at about 10^1 s⁻¹. On SiO₂ that reaction may have an easier way than the one that is given, so the rate may be too low. Its calculated uptake is left undecided between the two by all 3 methods."}}, "run_times": {"about": "Measured hours of all the calculations that this pair draws on, most of which other records share. A card is a GPU.", "programs": ["dft", "dft", "PET-MAD-S 1.6.0", "dft-python", "simple-dftd3 1.7"], "r²SCAN+rVV10": {"core_hours": 1729.29, "card_hours": 0.24}, "rev-vdW-DF2": {"core_hours": 209.4}, "optB88-vdW": {"core_hours": 191.59}, "HSE06-D3(BJ)": {"core_hours": 2.76, "card_hours": 0.14}, "ωB97M-V": {"core_hours": 7.07, "card_hours": 0.28}, "searches, and other runs": {"core_hours": 745.47, "card_hours": 0.27}}}